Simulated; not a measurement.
{"formula": "LiCu3ZrS4", "space_group": "P-43m", "property": "effective masses", "method": {"name": "r²SCAN without spin–orbit coupling or phonons, as the bare bands' conductivity masses, averaged over each edge's carriers at 300 K", "program": "The DFT code and BoltzTraP2 26.3.1", "known_error": "In our tests against HSE06 with spin–orbit coupling, r²SCAN's mean masses were 8% off for the electrons of 12 semiconductors and 13% off for the holes of nine, which were mostly too light."}, "notes": ["The distance to the next band is the least at one k-point, among the states within 0.1 eV of the edge.", "Spin–orbit coupling splits a degenerate valence top, and in our tests on nine cubic crystals made the holes' density-of-states mass 1.8 times lighter.", "The remaining notes are on the crystal's structure and ground state.", "r²SCAN puts Cu's and Ag's filled d levels too high, so such a compound's gap is typically 0.6 to 1.1 eV too narrow, and can close."], "caution": "Some of these results are doubtful; see the notes after them.", "structure": {"cell": {"a": 5.594}, "sites": [["Li", "1a", 0, 0, 0], ["Cu", "3c", 0, 0.5, 0.5], ["Zr", "1b", 0.5, 0.5, 0.5], ["S", "4e", 0.253, 0.253, 0.253]], "relaxed_in": "r²SCAN", "starting_structure": "a calculated one from the Open Quantum Materials Database"}, "values": {"electron_mass_mₑ": 1.1, "electron_density_of_states_mass_mₑ": 2.1, "effective_density_of_conduction_states_at_300_K_per_cm3": 7.5e+19, "conduction_bottom_at": "Γ", "distance_to_the_next_conduction_band_eV": 0.21, "hole_mass_mₑ": 1.4, "hole_density_of_states_mass_mₑ": 5.1, "effective_density_of_valence_states_at_300_K_per_cm3": 2.8e+20, "valence_top_at": "R", "distance_to_the_next_valence_band_eV": 0.0}, "ground_state": {"method": "r²SCAN", "program": "dft", "energy_above_hull_meV_per_atom": 66, "magnetic_order": "none"}, "notes_on_the_results": {"notes": ["The valence band comes within 0.02 eV of its top at Γ too.", "Three bands meet at the valence top, to within 5 meV.", "HSE06 puts the conduction bottom at X, so the electrons' masses may differ from these."]}, "run_times": {"this_property": ["r²SCAN single point with band energies, 3 runs (9 atoms, 54 k-points): from 5 s (bands at 6 k-points) to 20 s (bands at 148 k-points) on 4 vCPUs (Intel Xeon), summing to 33 s.", "r²SCAN single point with band energies, 3 runs (9 atoms, 54 k-points): from 13 s to 27 s (both of those: bands at 320 k-points) on 16 vCPUs (Intel Xeon), summing to 56 s.", "BoltzTraP2, band interpolation and Boltzmann transport (9 atoms, 7 bands, 391 irreducible k-points): 18 s on 4 vCPUs (AMD EPYC).", "Together these used 18 vCPU-minutes."]}}